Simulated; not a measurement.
{"conductor": "TaC (rock salt)", "space_group": "Fm-3m (225)", "shape": "a free-standing wire along [111]", "atoms_in_the_bare_cut's_repeat": "Ta10C10", "nominal_diameter_nm_at_r²SCAN's_lattice": 0.61, "series": ["The wires of TaC (rock salt) along [111]"], "about": "The ballistic conductance counts the channels that are open along the current, with the atoms at rest. It's the most that this perfect periodic structure could pass, with ideal contacts, and isn't a resistivity: a real line conducts far less once it's longer than a mean free path, and roughness can scatter its surface's states most.", "method": "Plane-wave PAW DFT in VASP, in r²SCAN, PBEsol and RPBE, at 450 eV, with the datasets C and Ta_pv, about 11 Å of vacuum and no dipole correction. The structure is r²SCAN's, and in PBEsol and RPBE it's scaled evenly to that method's own bulk volume, without being relaxed again. The self-consistent run, which gives the work function, has a Gaussian smearing of 0.06 eV, and k-points that span 60 Å or more. In its fixed potential we took the bands and their slopes at 27 k-points in r²SCAN, on a mesh that is 3 times as fine near the Fermi level. Our own script then continued each level linearly across its cell of that mesh, found the chemical potential at 300 K, and averaged the number of open channels over the electrons' energies. The bulk's values are calculated likewise, along the same direction. The nominal diameter and cross-section are those of a cylinder that holds the conductor's atoms at the bulk's mean volume for an atom. The excess energy is at 0 K, over as much of the bulk crystal as its atoms make. 1 fΩ m² is 10⁻¹⁵ Ω m², and one quantum is 77.5 µS.", "structure_found_by": "Of the round cuts of about this diameter through the crystal, we took the one that breaks the fewest bonds for its girth and keeps near the formula, by a count of bonds and not by DFT. It keeps r²SCAN's bulk lattice along its axis, in the shortest repeat. PBEsol relaxed all its atoms, both as cut and from a shaken start with no symmetry. The shaken one ended no lower, to within 7 meV, so r²SCAN then relaxed the other. Longer repeats and other packings weren't searched, so it needn't be the lowest form, and a real wire might reconstruct or break up. r²SCAN's relaxation has 0.1 eV of smearing, and k-points that span 80 Å or more. With those it also tried a start with parallel moments and one with mixed signs. The cell is 0.182 eV lower with moments, so it was relaxed again with them, and the other methods start from those. Each method's final run also started from larger moments, whose state is taken, with no further relaxation, if it's over 3 meV lower. r²SCAN was also searched again with its final run's settings, from parallel and mixed moments, and the lowest settled state is taken if it's over 3 meV lower, in that method alone and with no further relaxation. Another magnetic order may be lower still.", "tests": "Our sums gave free electrons' exact conductance within 1% in one, two and three dimensions, but they can miscount at a node or a small gap, usually upwards, unless the mesh there is very fine. Several metals' bulk conductances are within about 1% of those that a second code, our DFT code, gave by another method, and CoSi's and CuAl2's within 3%. A finer mesh moved most tested bulks' by at most about 1%. In six wires, of Cu, Ru, Mo, NiAl, CoSi and NbAs, a cutoff of 600 eV, 5 Å more vacuum or denser k-points in the self-consistent run moved r²SCAN's conductance by at most 1.3%, its excess energy by 0.2% and its work function by 0.09 eV (2%). Two other settings matter more. ", "lab_check": "The conductance hasn't been checked against measurements. The work functions missed our check, on 24 clean faces of ten elements, in films of 1.5 nm or more, against Derry, Kern and Worth's recommended values (as arXiv:1902.07811 quotes them). On average r²SCAN's were 0.28 eV (5.9%) off, PBEsol's 0.20 eV (4.2%) and RPBE's 0.41 eV (8.7%), mostly too low, where our mark was 5%. Their changes between faces were 38 to 43% off, against a mark of 35%, though about 89% had the right sign.", "doubts": ["Some of these results are doubtful; see the notes after them."], "results": {"r²SCAN": {"ballistic_conductance_along": {"[111]": {"in_quanta_of_2e2_over_h": 0.983, "per_area_of_the_cross_section_per_fOhm_m2": 0.264, "the_bulk's_per_fOhm_m2": 1.14, "over_the_bulk's": 0.233, "quanta_with_the_chemical_potential_shifted_by_eV": {"-0.2": 1.35, "-0.1": 0.911, "+0.1": 0.948, "+0.2": 1.6}, "percent_in_the_up_spin": 100, "conductivity_over_the_bulk's_if_all_states_had_one_lifetime": 0.0608}}, "density_of_states_at_the_chemical_potential_per_eV_and_atom_of_the_conductor": 0.248, "the_bulk's_density_of_states": 0.3, "work_function_eV": 3.7, "excess_energy_eV_per_atom": 1.669, "excess_energy_per_nominal_surface_J_m2": 3.63, "moments_in_the_atoms'_spheres_muB": {"least": -0.01, "most": 0.31, "sum": 1.82}}, "PBEsol": {"lengths_scaled_by": 0.9945, "ballistic_conductance_along": {"[111]": {"in_quanta_of_2e2_over_h": 1.61, "per_area_of_the_cross_section_per_fOhm_m2": 0.438, "the_bulk's_per_fOhm_m2": 1.15, "over_the_bulk's": 0.383, "quanta_with_the_chemical_potential_shifted_by_eV": {"-0.2": 0.847, "-0.1": 1.32, "+0.1": 1.23, "+0.2": 1.83}, "percent_in_the_up_spin": 75, "conductivity_over_the_bulk's_if_all_states_had_one_lifetime": 0.0759}}, "density_of_states_at_the_chemical_potential_per_eV_and_atom_of_the_conductor": 0.761, "the_bulk's_density_of_states": 0.309, "work_function_eV": 3.63, "excess_energy_eV_per_atom": 1.77, "excess_energy_per_nominal_surface_J_m2": 3.9, "moments_in_the_atoms'_spheres_muB": {"least": 0.0, "most": 0.21, "sum": 1.04}}, "RPBE": {"lengths_scaled_by": 1.0068, "ballistic_conductance_along": {"[111]": {"in_quanta_of_2e2_over_h": 1.31, "per_area_of_the_cross_section_per_fOhm_m2": 0.348, "the_bulk's_per_fOhm_m2": 1.12, "over_the_bulk's": 0.311, "quanta_with_the_chemical_potential_shifted_by_eV": {"-0.2": 0.874, "-0.1": 1.18, "+0.1": 0.951, "+0.2": 1.64}, "percent_in_the_up_spin": 66, "conductivity_over_the_bulk's_if_all_states_had_one_lifetime": 0.0641}}, "density_of_states_at_the_chemical_potential_per_eV_and_atom_of_the_conductor": 0.695, "the_bulk's_density_of_states": 0.321, "work_function_eV": 3.56, "excess_energy_eV_per_atom": 1.488, "excess_energy_per_nominal_surface_J_m2": 3.2, "moments_in_the_atoms'_spheres_muB": {"least": -0.01, "most": 0.29, "sum": 1.56}}, "PBEsol+SOC": {"no_result": "It's magnetic in PBEsol, and we added spin–orbit coupling only where there are no moments."}}, "agreement_on_the_conductance_per_area": {"[111]": {"range_across_methods_as_percent_of_their_mean": 50, "it_is": "below the bulk's in every method"}}, "inside_the_wire": {"about": "In r²SCAN. The shares of the conductance along [111] weigh each state by its projections on the atoms' spheres, which favour d orbitals.", "a_bond_joins_atoms_of_the_ideal_cut_within_A": 2.68, "percent_of_the_bulk's_bonds_lost": 37, "mean_change_in_a_bond's_length_percent": -5.3, "widest_distance_across_between_nuclei_A": 5.1, "percent_of_atoms_that_lost_a_bond": 80, "percent_of_the_conductance_on_those": 92}, "structure_in_r²SCAN": {"repeat_A": [[7.7372, 0.0, 0.0]], "currents'_directions": {"[111]": [1.0, 0.0, 0.0]}, "atoms_A": [["Ta", 2.384, 4.664, 6.212], ["C", 6.408, 4.529, 6.445], ["C", 1.329, 3.721, 7.845], ["Ta", 5.353, 3.586, 8.077], ["Ta", 0.0, 2.813, 6.387], ["C", 3.869, 2.749, 6.35], ["Ta", 0.0, 5.437, 7.902], ["C", 3.869, 5.501, 7.939], ["Ta", 5.044, 3.668, 5.055], ["Ta", 2.693, 2.086, 7.793], ["C", 1.04, 3.848, 4.832], ["C", 6.698, 1.983, 8.062], ["Ta", 2.693, 4.582, 9.235], ["C", 6.698, 4.402, 9.458], ["Ta", 5.045, 6.164, 6.496], ["C", 1.039, 6.267, 6.228], ["Ta", -0.152, 5.4, 4.936], ["Ta", 0.152, 2.85, 9.353], ["C", 3.691, 2.878, 9.303], ["C", 4.046, 5.372, 4.986]], "their_moments_muB": [0.03, -0.01, -0.01, 0.03, 0.31, -0.01, 0.31, -0.01, 0.26, 0.25, 0.01, 0.01, 0.26, 0.01, 0.25, 0.01, 0.04, 0.04, 0.0, 0.0]}, "notes_on_the_results": {"doubts": ["It has moments in r²SCAN, unlike the bulk in these runs. r²SCAN tends to overestimate a metal's moments, so they may be too large or spurious."]}, "run_times": ["r²SCAN relaxation of a bulk crystal, in VASP, 2 runs (2 atoms): 13 to 32 s each on 16 vCPUs (AMD EPYC, Intel Xeon).", "r²SCAN bands of a bulk crystal, in VASP (2 atoms): 261 s on 16 vCPUs (Intel Xeon).", "PBEsol relaxation of a bulk crystal, in VASP, 2 runs (2 atoms): 7 to 17 s each on 16 vCPUs (AMD EPYC, Intel Xeon).", "PBEsol bands of a bulk crystal, in VASP (2 atoms): 81 s on 16 vCPUs (Intel Xeon).", "RPBE relaxation of a bulk crystal, in VASP, 2 runs (2 atoms): 14 to 15 s each on 16 vCPUs (AMD EPYC, Intel Xeon).", "RPBE bands of a bulk crystal, in VASP (2 atoms): 110 s on 16 vCPUs (Intel Xeon).", "PBEsol bands with spin–orbit coupling of a bulk crystal, in VASP (2 atoms): 362 s on 16 vCPUs (Intel Xeon).", "PBEsol relaxation of a wire, in VASP, 2 runs (20 atoms): 279 to 521 s each on 32 vCPUs (AMD EPYC, Intel Xeon).", "r²SCAN relaxation of a wire, in VASP, 2 runs (20 atoms): 511 to 578 s each on 32 vCPUs (Intel Xeon).", "r²SCAN single point of a wire, in VASP, 5 runs (20 atoms): 282 to 584 s each on 32 vCPUs (AMD EPYC, Intel Xeon).", "r²SCAN relaxation of a wire, in VASP, which ended unfinished (20 atoms): 1,482 s on 32 vCPUs (AMD EPYC).", "r²SCAN bands of a wire, in VASP (20 atoms): 1,984 s on 32 vCPUs (Intel Xeon).", "r²SCAN single point of a bulk crystal, in VASP (2 atoms): 69 s on 16 vCPUs (AMD EPYC).", "PBEsol bands of a wire, in VASP (20 atoms): 780 s on 32 vCPUs (AMD EPYC).", "PBEsol single point of a wire, in VASP (20 atoms): 180 s on 32 vCPUs (AMD EPYC).", "PBEsol single point of a bulk crystal, in VASP (2 atoms): 57 s on 16 vCPUs (Intel Xeon).", "RPBE bands of a wire, in VASP (20 atoms): 1,037 s on 32 vCPUs (AMD EPYC).", "RPBE single point of a wire, in VASP (20 atoms): 133 s on 32 vCPUs (Intel Xeon).", "RPBE single point of a bulk crystal, in VASP (2 atoms): 20 s on 16 vCPUs (AMD EPYC)."]}